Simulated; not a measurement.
{"formula": "BiCd2FeO6", "space_group": "P2_1/c", "property": "magnetic ordering temperature, exchange couplings and magnons", "method": {"name": "r²SCAN linear response, with a classical Monte Carlo", "program": "The DFT code and UppASD 6.0.2", "known_error": "On insulators it came within a fifth of the measured ordering temperature for 10 of 16 in our first test, but within a quarter for only 3 of 11 in a second, where it gave 0.5 to 5 times the measured one."}, "notes": ["These values belong to the calculated collinear order, which may well not be the real one, and another order would have others.", "The spins are turned slightly, with all the electrons free to relax, and the energy is mapped on E = −Σ J e·e over pairs of unit vectors, so a positive J favours parallel spins.", "The response is on a k-mesh of 54 points, with 412 empty bands and a smearing of 0.05 eV.", "The response leaves out the U with which the crystal was relaxed.", "The model leaves out anisotropy, which can hold a collinear order against a small gain.", "The Curie–Weiss temperature is much rougher than an ordering temperature, and can have the wrong sign where couplings compete.", "A coupling's neighbours are the number of such pairs that an atom of its first site has, on average.", "With the same couplings, quantum spins S would have mean-field and Curie–Weiss temperatures (S + 1)/S times as large as these classical ones.", "For Cr, Mn, Fe and Ni, r²SCAN's couplings are about 1.1 to 1.7 times too strong (judging by Alaei et al., arXiv:2504.15764). Classical spins order too low, which partly hides that in the temperature.", "The values leave out spin–orbit coupling.", "The remaining notes are on the crystal's structure and ground state.", "In our tests on oxides, the gap in r²SCAN with a U missed measured ones by 0.5 eV on average, and was about as often too wide as too narrow.", "r²SCAN+U can choose the wrong magnetic order, or give one to a crystal that really has none."], "caution": "Some of these results are doubtful; see the notes after them.", "values": {"neel_temperature_K": null, "mean_field_temperature_K": null, "curie_weiss_temperature_K": -279, "model_keeps_the_order": false, "magnon_bandwidth_meV": null, "mean_spins_with_what_they_induce_μB": {"Fe": 4.87}, "chief_couplings": [{"pair": "Fe–Fe", "distance_Å": 5.47, "neighbours": 2, "spins": "opposed", "J_meV": -6.7}, {"pair": "Fe–Fe", "distance_Å": 5.55, "neighbours": 4, "spins": "half opposed", "J_meV": -6.2}, {"pair": "Fe–Fe", "distance_Å": 5.59, "neighbours": 2, "spins": "opposed", "J_meV": -10.2}, {"pair": "Fe–Fe", "distance_Å": 5.59, "neighbours": 4, "spins": "half opposed", "J_meV": -6.0}, {"pair": "Fe–Fe", "distance_Å": 7.82, "neighbours": 4, "spins": "parallel", "J_meV": 1.9}, {"pair": "Fe–Fe", "distance_Å": 7.92, "neighbours": 2, "spins": "parallel", "J_meV": 1.2}]}, "structure": {"cell": {"a": 5.47, "b": 5.593, "c": 9.588, "beta": 124.26}, "sites": [["Bi", "2a", 0, 0, 0], ["Cd", "4e", 0.2659, 0.0485, 0.7523], ["Fe", "2d", 0.5, 0, 0.5], ["O", "4e", 0.1397, 0.0517, 0.2546], ["O", "4e", 0.2631, 0.6927, 0.0618], ["O", "4e", 0.3724, 0.2044, 0.0604]], "relaxed_in": "r²SCAN+U (U = 2.5 eV on Fe)", "starting_structure": "a calculated one from the Alexandria database"}, "ground_state": {"method": "r²SCAN+U", "program": "dft", "energy_above_hull_meV_per_atom": 15, "magnetic_order": "antiferromagnetic"}, "notes_on_the_results": {"notes": ["In this calculation it is an insulator.", "All of one atom's couplings add up to: Fe +40.5 meV. In such a sum each counts as positive where it favours this order. The model fades them out between 7 and 14 Å, and each sum is of the faded ones, though the chief couplings are given whole. Pairs that the crystal's symmetry relates have different couplings in this order, which no Heisenberg model on a rigid lattice would give. The couplings are therefore averaged, and then add up to: Fe +43.6 meV. In the model, parallel spins lie 58 meV per spin above this order, with the structure held.", "In the model this order is stable against every small turn, so no spiral, canting or other order lies lower. That is for the averaged couplings. With those that were calculated, a small turn lowers this order's energy markedly, so a canted state or another order may lie lower.", "In a classical Monte Carlo (UppASD) it orders at 100 K, against 169 K in mean field. Couplings that oppose this order cancel 36% of those that favour it. The Monte Carlo's figure is sensitive to errors in that share.", "Magnons, by UppASD's linear spin-wave theory without anisotropy: their band is 27 meV wide, and the lowest branch's long waves travel at up to 6.3 km/s. Another branch, with little or no gap, reaches 16 km/s, by the same theory in our own scripts. The second is taken as the magnons' speed.", "Since the couplings that were calculated leave this order far from stable, neither its ordering temperatures nor its magnons count as values."]}, "run_times": {"this_property": ["r²SCAN single point (40 atoms, 36 k-points, spin-polarised, light settings): 20 s on 16 vCPUs (Intel Xeon).", "r²SCAN single point with exchange couplings (40 atoms, 54 k-points, spin-polarised): 24 min on 32 vCPUs (Intel Xeon).", "UppASD, classical Heisenberg Monte Carlo temperature scan with the model's ground state and spin waves (4 spins and 172 couplings per cell, supercells of some thousands of spins): 32 s on 16 vCPUs (AMD EPYC).", "Together these used 13 vCPU-hours."]}}